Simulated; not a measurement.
{"material": "amorphous Ti₀.₇Si₀.₃O₂ on monolayer MoS₂", "family": "amorphous insulators on monolayer channels", "design": {"channel": "MoS2", "host": "Ti", "guest": "Si", "share": 0.3, "nitrogen": 0}, "what": "one cell of amorphous Ti₀.₇Si₀.₃O₂", "formula": "Ti25O72Si11", "method": "Quenched from the melt with the learned potential PET-MAD, which also gave the vibrations, and relaxed with its cell in r²SCAN (our DFT code). The gap with vibrations is from one snapshot, so its difference from the gap at rest is noisy. A gap is at Γ. It passes over one filled level for every 20 anions, and up to as many empty ones that are spread over fewer than ten atoms. The number of empty levels that are passed over is 1 in r²SCAN, 1 in HSE06, and in dielectric-dependent PBE0 1 at rest and 3 in the snapshot. So those four gaps may not all end on the same level. With 1 empty level passed over in each, and the same filled ones, the gaps would be 3.80, 5.03, 6.45 and 6.22 eV. Our DFT code is version 0.2.0, and VASP is version 6.6.1, in our patched build r10. PET-MAD gives forces in two ways, as the gradient of its energy and by a quicker direct prediction, which needn't agree with it. This cell was quenched with the gradient, and the glasses in the method's own check against measurements with the direct forces. The optical permittivity is from r²SCAN in VASP.", "check_against_measurements": {"summary": "This method failed its check, against 20 barriers for holes by photoemission on MoS₂ and WS₂ of one or more layers. A change of insulator was 1.31 eV off (root mean square), where 0.5 was allowed and predicting no change gives 1.28. The values were 1.0 eV off, and the worst, one each of TiO₂ and ZnO, 2.5 eV. Three changes of channel on silica were 0.95 eV off, against 0.57. Six conduction edges by internal photoemission were from 0.4 eV too low to 1.4 eV too high. These figures are from before hydrogen was tethered to the anions in the melt. The channel's gap, which the barrier for electrons subtracts, is unchecked, as are the density, the permittivity and the bonds.", "properties": {}}, "caveats": ["By our own rule, a cell is partly crystallised if its cations' strongest Bragg peak is over half a perfect crystal's. Glassy ones have 0.15 to 0.4 of it, and some lie between.", "The hybrid's gaps of these glasses can miss those of real films by about 2 eV either way. Silica's is 9.9 eV against a measured 8.9 (Afanas'ev and Stesmans, 2000)."], "quench_ps": 14.1, "partly_crystallised": false, "density_g_cm3": 2.489, "optical_permittivity_zz": 3.19, "gap_ev": {"r2scan": 3.799, "hse06": 5.033, "dielectric_dependent_pbe0": 6.446, "dielectric_dependent_pbe0_with_vibrations": 6.31}, "cations": {"Si": {"anions_around": 4.0, "median_bond_angstrom": 1.621}, "Ti": {"anions_around": 4.52, "median_bond_angstrom": 1.827}}, "largest_force_left_ev_angstrom": 0.018, "structure_from_learned_potential": {"lattice_angstrom": [[12.202, 0.0, 0.0], [0.0, 12.202, 0.0], [0.0, 0.0, 12.202]], "sites_fractional": [["O", 0.9801, 0.5032, 0.9634], ["O", 0.2207, 0.4091, 0.392], ["O", 0.2999, 0.6138, 0.4925], ["O", 0.7268, 0.7707, 0.5923], ["O", 0.4084, 0.9242, 0.2418], ["O", 0.559, 0.1695, 0.6839], ["Ti", 0.932, 0.2946, 0.0973], ["Ti", 0.9479, 0.9077, 0.9051], ["Ti", 0.3889, 0.6645, 0.7763], ["O", 0.3181, 0.307, 0.1651], ["Ti", 0.5086, 0.4784, 0.9395], ["O", 0.7934, 0.3297, 0.1288], ["O", 0.9791, 0.184, 0.1803], ["Ti", 0.5349, 0.3087, 0.6379], ["Ti", 0.6429, 0.0925, 0.7748], ["O", 0.639, 0.3908, 0.9228], ["Si", 0.3087, 0.1769, 0.1362], ["O", 0.2577, 0.8482, 0.5763], ["O", 0.9443, 0.8206, 0.0261], ["O", 0.9898, 0.5629, 0.7625], ["Si", 0.8872, 0.1707, 0.858], ["Si", 0.4859, 0.9952, 0.1619], ["Ti", 0.4474, 0.9168, 0.913], ["O", 0.8756, 0.0451, 0.8998], ["O", 0.9561, 0.1771, 0.7443], ["O", 0.1034, 0.6093, 0.1106], ["Ti", 0.1141, 0.8809, 0.6055], ["O", 0.1471, 0.1296, 0.8238], ["O", 0.4988, 0.9249, 0.05], ["O", 0.4422, 0.7144, 0.6456], ["Si", 0.789, 0.5997, 0.3281], ["O", 0.4045, 0.5386, 0.0431], ["O", 0.121, 0.6165, 0.3482], ["O", 0.696, 0.6702, 0.395], ["Ti", 0.8444, 0.7829, 0.1336], ["O", 0.1879, 0.4398, 0.0071], ["Si", 0.7182, 0.3564, 0.8249], ["O", 0.592, 0.6083, 0.9774], ["O", 0.3145, 0.9775, 0.9174], ["Si", 0.9046, 0.5264, 0.8575], ["O", 0.9357, 0.2472, 0.9538], ["O", 0.619, 0.2769, 0.2872], ["O", 0.8721, 0.84, 0.7942], ["Ti", 0.184, 0.5313, 0.4719], ["Ti", 0.743, 0.8433, 0.7219], ["Si", 0.0811, 0.1392, 0.7082], ["Si", 0.3892, 0.796, 0.2692], ["O", 0.2554, 0.1825, 0.0117], ["O", 0.8141, 0.6181, 0.8867], ["O", 0.5457, 0.0158, 0.8484], ["Ti", 0.4742, 0.5685, 0.1635], ["O", 0.7546, 0.2162, 0.8302], ["Ti", 0.1051, 0.6247, 0.6928], ["Ti", 0.335, 0.3701, 0.3027], ["O", 0.46, 0.5368, 0.8129], ["O", 0.7272, 0.7855, 0.0462], ["O", 0.2443, 0.6351, 0.7546], ["O", 0.3873, 0.3344, 0.6398], ["O", 0.2222, 0.1248, 0.2216], ["O", 0.4702, 0.714, 0.2041], ["O", 0.6484, 0.8812, 0.4208], ["O", 0.4177, 0.3508, 0.9431], ["Ti", 0.9078, 0.9312, 0.3421], ["Si", 0.0765, 0.4922, 0.0541], ["O", 0.4016, 0.4963, 0.2759], ["O", 0.6049, 0.0147, 0.2173], ["O", 0.2324, 0.3438, 0.8138], ["O", 0.0448, 0.8454, 0.4814], ["O", 0.898, 0.5993, 0.4044], ["O", 0.0084, 0.7724, 0.2722], ["O", 0.0237, 0.4043, 0.1394], ["Si", 0.5474, 0.242, 0.3925], ["Ti", 0.0831, 0.0791, 0.193], ["O", 0.0792, 0.0228, 0.6446], ["O", 0.6488, 0.7843, 0.8173], ["O", 0.0351, 0.996, 0.3036], ["O", 0.2619, 0.7668, 0.2372], ["O", 0.8167, 0.6537, 0.2098], ["O", 0.1755, 0.4701, 0.6162], ["O", 0.7494, 0.4745, 0.3169], ["Ti", 0.2391, 0.3432, 0.6693], ["O", 0.07, 0.6267, 0.5397], ["O", 0.7154, 0.9904, 0.7006], ["Ti", 0.1772, 0.0322, 0.9301], ["O", 0.8552, 0.8087, 0.4274], ["Ti", 0.6946, 0.6959, 0.9324], ["O", 0.4161, 0.7783, 0.8688], ["O", 0.5755, 0.1147, 0.4203], ["O", 0.0973, 0.0191, 0.0593], ["O", 0.6484, 0.3724, 0.7134], ["O", 0.8299, 0.9023, 0.2195], ["Ti", 0.6633, 0.0138, 0.3551], ["Ti", 0.1304, 0.6986, 0.2256], ["Ti", 0.276, 0.3313, 0.9556], ["Ti", 0.688, 0.3868, 0.2161], ["O", 0.0881, 0.9263, 0.8677], ["Si", 0.7271, 0.7815, 0.4606], ["O", 0.076, 0.7698, 0.6973], ["O", 0.145, 0.2307, 0.6357], ["O", 0.58, 0.315, 0.4989], ["O", 0.8099, 0.037, 0.3819], ["O", 0.8367, 0.416, 0.8215], ["O", 0.5914, 0.4736, 0.149], ["Ti", 1.0, 0.7053, 0.4213], ["O", 0.4124, 0.7873, 0.4001], ["Ti", 0.3562, 0.7474, 0.5295], ["O", 0.4239, 0.1113, 0.138], ["O", 0.4187, 0.267, 0.3696]]}, "structure_after_r2scan": {"lattice_angstrom": [[11.794, 0.316, -0.053], [0.316, 12.151, -0.084], [-0.053, -0.084, 12.382]], "sites_fractional": [["O", 0.9641, 0.5196, 0.9681], ["O", 0.219, 0.3953, 0.4039], ["O", 0.3077, 0.6071, 0.4909], ["O", 0.7317, 0.7737, 0.6154], ["O", 0.4056, 0.9177, 0.2291], ["O", 0.5664, 0.1727, 0.6755], ["Ti", 0.9364, 0.3003, 0.0932], ["Ti", 0.96, 0.9184, 0.932], ["Ti", 0.3891, 0.669, 0.7721], ["O", 0.3088, 0.2972, 0.1717], ["Ti", 0.5048, 0.4879, 0.9509], ["O", 0.7923, 0.3449, 0.1167], ["O", 0.9729, 0.1888, 0.1812], ["Ti", 0.5441, 0.3101, 0.6226], ["Ti", 0.6472, 0.1027, 0.7781], ["O", 0.6394, 0.403, 0.9176], ["Si", 0.3074, 0.1706, 0.1282], ["O", 0.255, 0.8379, 0.582], ["O", 0.9483, 0.84, 0.056], ["O", 0.9889, 0.5699, 0.7662], ["Si", 0.893, 0.1781, 0.8587], ["Si", 0.4928, 0.9845, 0.1578], ["Ti", 0.4703, 0.9143, 0.9079], ["O", 0.8792, 0.0558, 0.9032], ["O", 0.9599, 0.1818, 0.7451], ["O", 0.1053, 0.6098, 0.1082], ["Ti", 0.106, 0.879, 0.594], ["O", 0.1627, 0.1166, 0.8071], ["O", 0.5154, 0.9139, 0.0457], ["O", 0.4515, 0.7064, 0.6429], ["Si", 0.771, 0.5995, 0.3341], ["O", 0.3854, 0.5586, 0.0467], ["O", 0.1256, 0.6083, 0.3448], ["O", 0.6901, 0.665, 0.4236], ["Ti", 0.8429, 0.7906, 0.1576], ["O", 0.1804, 0.4403, 0.9867], ["Si", 0.7177, 0.3667, 0.8185], ["O", 0.5844, 0.6213, 0.9868], ["O", 0.3293, 0.9771, 0.9247], ["Si", 0.8968, 0.5376, 0.8548], ["O", 0.9464, 0.2556, 0.9509], ["O", 0.6283, 0.2709, 0.2754], ["O", 0.8726, 0.8447, 0.8308], ["Ti", 0.1887, 0.5266, 0.4727], ["Ti", 0.7478, 0.8471, 0.7469], ["Si", 0.0847, 0.1377, 0.6995], ["Si", 0.389, 0.7955, 0.2726], ["O", 0.2549, 0.1837, 0.0047], ["O", 0.797, 0.6322, 0.8726], ["O", 0.5472, 0.0367, 0.8539], ["Ti", 0.4562, 0.5638, 0.1686], ["O", 0.7569, 0.2272, 0.8291], ["Ti", 0.0991, 0.6294, 0.6892], ["Ti", 0.3318, 0.3586, 0.306], ["O", 0.4562, 0.5412, 0.8217], ["O", 0.7313, 0.7912, 0.0586], ["O", 0.2377, 0.6466, 0.7496], ["O", 0.3905, 0.3365, 0.6187], ["O", 0.219, 0.1089, 0.2026], ["O", 0.4762, 0.7045, 0.2183], ["O", 0.6518, 0.8807, 0.4375], ["O", 0.4171, 0.3587, 0.9552], ["Ti", 0.9308, 0.9196, 0.3619], ["Si", 0.0723, 0.4965, 0.0477], ["O", 0.3869, 0.4882, 0.277], ["O", 0.6101, 0.9993, 0.2206], ["O", 0.2459, 0.3337, 0.7992], ["O", 0.0491, 0.8493, 0.4607], ["O", 0.8954, 0.5787, 0.3927], ["O", 0.993, 0.7618, 0.2708], ["O", 0.0298, 0.4079, 0.1336], ["Si", 0.5656, 0.2347, 0.3841], ["Ti", 0.0749, 0.0724, 0.1764], ["O", 0.0737, 0.0231, 0.6327], ["O", 0.6342, 0.818, 0.8421], ["O", 0.0353, 0.9811, 0.2785], ["O", 0.2586, 0.7642, 0.2402], ["O", 0.7935, 0.6642, 0.2243], ["O", 0.1746, 0.4741, 0.6178], ["O", 0.7167, 0.4833, 0.3074], ["Ti", 0.2407, 0.3396, 0.6575], ["O", 0.0653, 0.6246, 0.5345], ["O", 0.7267, 0.9921, 0.7143], ["Ti", 0.1835, 0.0264, 0.92], ["O", 0.8591, 0.7895, 0.4448], ["Ti", 0.6844, 0.7113, 0.9453], ["O", 0.4153, 0.7821, 0.8607], ["O", 0.6034, 0.109, 0.411], ["O", 0.0768, 0.0282, 0.0355], ["O", 0.6466, 0.3801, 0.7071], ["O", 0.8104, 0.8994, 0.2558], ["Ti", 0.6879, 0.9934, 0.3523], ["Ti", 0.1284, 0.6935, 0.2267], ["Ti", 0.2757, 0.3271, 0.943], ["Ti", 0.6776, 0.387, 0.2044], ["O", 0.0992, 0.9133, 0.8692], ["Si", 0.7279, 0.7769, 0.4848], ["O", 0.0531, 0.7751, 0.6803], ["O", 0.1449, 0.228, 0.6268], ["O", 0.5986, 0.3108, 0.4879], ["O", 0.8338, 0.0241, 0.4111], ["O", 0.8374, 0.4254, 0.8155], ["O", 0.568, 0.4584, 0.1257], ["Ti", 0.9888, 0.6879, 0.4175], ["O", 0.4087, 0.7955, 0.4025], ["Ti", 0.3617, 0.7407, 0.5282], ["O", 0.4294, 0.1038, 0.1297], ["O", 0.4295, 0.2576, 0.3664]]}, "run_times": ["r²SCAN and HSE06 on the channel in our DFT code, 2 runs (3 to 12 atoms): 8 to 30 s each on 16 vCPUs (AMD EPYC, Intel Xeon).", "melt and quench of the film with PET-MAD, 16 runs (132 atoms): 2,001 to 2,601 s each on 4 vCPUs (AMD EPYC).", "relaxation of the sheet on the film with PET-MAD and D3, 16 runs (168 atoms): 571 to 911 s each on 4 vCPUs (AMD EPYC).", "r²SCAN+rVV10 relaxation of the stack in our DFT code, 16 runs (168 atoms): 74 to 304 s each on 16 vCPUs (AMD EPYC, Intel Xeon).", "melt, quench and vibrations of the glass with PET-MAD, on its energy's gradient, 6 runs (108 atoms): 2,874 to 3,163 s each on 4 vCPUs (Intel Xeon).", "r²SCAN relaxation of the glass in our DFT code, 6 runs (108 atoms): 190 to 304 s each on 16 vCPUs (AMD EPYC).", "levels of the glass in our DFT code, once with HSE06 and twice with dielectric-dependent PBE0, 6 runs (108 atoms): 334 to 1,108 s each on 16 vCPUs (AMD EPYC, Intel Xeon)."]}